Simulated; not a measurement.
{"formula": "Ca2Pd2Pt", "space_group": "Immm", "property": "Bader charges", "method": {"name": "r²SCAN, with Bader's analysis of the density", "program": "our DFT code", "known_error": "In our tests on over 100 crystals, our DFT code's and VASP's mean charges of an element differed by 0.01 e in the median, and by about 0.3 e at most, in perchlorates, where our DFT code's match a calculation with all the electrons."}, "notes": ["A Bader charge is not an oxidation state: in a salt it's usually smaller, and in an alloy it also counts how the atoms share the space.", "Our own script averages the atoms' charges, and gives any maximum of the density on a bond between two like atoms of a non-metal or metalloid to those atoms.", "Electrons between the atoms, as in an electride, count as an atom's unless the density has a maximum there.", "The values leave out spin–orbit coupling."], "structure": {"cell": {"a": 4.537, "b": 5.426, "c": 8.45}, "sites": [["Ca", "4i", 0, 0, 0.3009], ["Pd", "4g", 0, 0.2574, 0], ["Pt", "2b", 0, 0.5, 0.5]], "relaxed_in": "r²SCAN", "starting_structure": "a calculated one from the Alexandria database"}, "values": {"mean_charges_e": {"Ca": 1.39, "Pd": -0.83, "Pt": -1.13}, "mean_basin_volumes_Å3": {"Ca": 13.8, "Pd": 23.8, "Pt": 28.8}}, "ground_state": {"method": "r²SCAN", "program": "our DFT code", "energy_above_hull_meV_per_atom": 31, "magnetic_order": "none"}, "run_times": {"this_property": ["Our DFT code, r²SCAN single point with Bader charges (5 atoms, 864 k-points): 21 s on 4 vCPUs (AMD EPYC)."]}}